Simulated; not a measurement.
{"series": "Ions by the loss of Me-amd from M(OH)(Me-amd)2, in the gas", "what_changes": "the central atom, M", "about": "These values are gathered from the members' own records, and the series may have further members that aren't given here. A pair of members is compared in the methods that have both. The methods disagree on it if two put it in opposite orders, each by more than any stated margin, and it's otherwise too close to tell if one is within that margin. Signs are counted likewise. A percentage is null where the mean size is within the margin. Agreement between methods doesn't show that they're right.", "quantities": [{"quantity": "the threshold at 0 K of dissociative attachment, with the electron on what is lost, in eV", "methods_and_checks": ["A threshold is the least energy that an electron has to bring for the parts at rest, with no barrier or resonance calculated, and a negative one means that the step gives out energy. Single points in PySCF, in a triple-zeta basis with diffuse functions (quadruple zeta for CCSD(T)), on ωB97X-D3(BJ) structures, with a shared spin–orbit shift and, unless the value is vertical, zero-point energy. A member may never have been made. Each ion has the lowest form that any start reached. Other isomers weren't searched for, and may lie lower. Thresholds of attachment aren't checked against measurements."], "members": [{"member": "e⁻ + Al(OH)(Me-amd)2 → Al(OH)(Me-amd) + Me-amd⁻", "ωB97M-V": 3.18, "PBE0-D3(BJ)": 2.99, "r²SCAN-D4": 2.89, "B2GP-PLYP-D3(BJ)": 3.09}, {"member": "e⁻ + Ga(OH)(Me-amd)2 → Ga(OH)(Me-amd) + Me-amd⁻", "ωB97M-V": 2.02, "PBE0-D3(BJ)": 2.0, "r²SCAN-D4": 1.89, "B2GP-PLYP-D3(BJ)": 2.12}, {"member": "e⁻ + In(OH)(Me-amd)2 → In(OH)(Me-amd) + Me-amd⁻", "ωB97M-V": 1.62, "PBE0-D3(BJ)": 1.56, "r²SCAN-D4": 1.45, "B2GP-PLYP-D3(BJ)": 1.67}], "agreement": {"margin": 0.05, "all methods": {"on_each_member's_sign": {"agree": 3, "disagree": 0}, "on_each_pair's_order": {"agree": 3, "disagree": 0}}, "PBE0-D3(BJ) against ωB97M-V": {"on_each_member's_sign": {"agree": 3, "disagree": 0}, "on_each_pair's_order": {"agree": 3, "disagree": 0}, "mean_difference": -0.09, "mean_absolute_difference_as_percent_of_the_mean_size": 4.0, "mean_absolute_difference_in_changes_between_members_as_percent_of_their_mean_size": 10.9}, "r²SCAN-D4 against ωB97M-V": {"on_each_member's_sign": {"agree": 3, "disagree": 0}, "on_each_pair's_order": {"agree": 3, "disagree": 0}, "mean_difference": -0.197, "mean_absolute_difference_as_percent_of_the_mean_size": 8.7, "mean_absolute_difference_in_changes_between_members_as_percent_of_their_mean_size": 10.3}, "B2GP-PLYP-D3(BJ) against ωB97M-V": {"on_each_member's_sign": {"agree": 3, "disagree": 0}, "on_each_pair's_order": {"agree": 3, "disagree": 0}, "mean_difference": 0.02, "mean_absolute_difference_as_percent_of_the_mean_size": 3.5, "mean_absolute_difference_in_changes_between_members_as_percent_of_their_mean_size": 12.2}}}, {"quantity": "the threshold at 0 K of dissociative ionisation, in eV", "methods_and_checks": ["A threshold is the least energy that an electron has to bring for the parts at rest, with no barrier or resonance calculated, and a negative one means that the step gives out energy. Single points in PySCF, in a triple-zeta basis with diffuse functions (quadruple zeta for CCSD(T)), on ωB97X-D3(BJ) structures, with a shared spin–orbit shift and, unless the value is vertical, zero-point energy. A member may never have been made. Each ion has the lowest form that any start reached. Other isomers weren't searched for, and may lie lower. The check that follows covers only the members that are marked as within it. On 16 measured thresholds of dissociative ionisation (of halomethanes, three hydrides and three carbonyls), ωB97M-V is off by a mean of 0.25 eV (2.1%), which passes the limit of 3% that was set beforehand, as do its trends."], "members": [{"member": "e⁻ + Al(OH)(Me-amd)2 → Al(OH)(Me-amd)⁺ + Me-amd + 2 e⁻", "ωB97M-V": 9.86, "PBE0-D3(BJ)": 9.8, "r²SCAN-D4": 9.76, "B2GP-PLYP-D3(BJ)": 9.96}, {"member": "e⁻ + Ga(OH)(Me-amd)2 → Ga(OH)(Me-amd)⁺ + Me-amd + 2 e⁻", "ωB97M-V": 9.42, "PBE0-D3(BJ)": 9.32, "r²SCAN-D4": 9.32, "B2GP-PLYP-D3(BJ)": 9.59}, {"member": "e⁻ + In(OH)(Me-amd)2 → In(OH)(Me-amd)⁺ + Me-amd + 2 e⁻", "ωB97M-V": 9.42, "PBE0-D3(BJ)": 9.26, "r²SCAN-D4": 9.26, "B2GP-PLYP-D3(BJ)": 9.55}], "agreement": {"margin": 0.05, "all methods": {"on_each_member's_sign": {"agree": 3, "disagree": 0}, "on_each_pair's_order": {"agree": 2, "disagree": 0, "too_close_to_tell": 1}}, "PBE0-D3(BJ) against ωB97M-V": {"on_each_member's_sign": {"agree": 3, "disagree": 0}, "on_each_pair's_order": {"agree": 2, "disagree": 0, "too_close_to_tell": 1}, "mean_difference": -0.107, "mean_absolute_difference_as_percent_of_the_mean_size": 1.1, "mean_absolute_difference_in_changes_between_members_as_percent_of_their_mean_size": 22.7}, "r²SCAN-D4 against ωB97M-V": {"on_each_member's_sign": {"agree": 3, "disagree": 0}, "on_each_pair's_order": {"agree": 2, "disagree": 0, "too_close_to_tell": 1}, "mean_difference": -0.12, "mean_absolute_difference_as_percent_of_the_mean_size": 1.3, "mean_absolute_difference_in_changes_between_members_as_percent_of_their_mean_size": 13.6}, "B2GP-PLYP-D3(BJ) against ωB97M-V": {"on_each_member's_sign": {"agree": 3, "disagree": 0}, "on_each_pair's_order": {"agree": 2, "disagree": 0, "too_close_to_tell": 1}, "mean_difference": 0.133, "mean_absolute_difference_as_percent_of_the_mean_size": 1.4, "mean_absolute_difference_in_changes_between_members_as_percent_of_their_mean_size": 15.9}}}, {"quantity": "the threshold at 0 K of dissociative attachment, with the electron on what remains, in eV", "methods_and_checks": ["A threshold is the least energy that an electron has to bring for the parts at rest, with no barrier or resonance calculated, and a negative one means that the step gives out energy. Single points in PySCF, in a triple-zeta basis with diffuse functions (quadruple zeta for CCSD(T)), on ωB97X-D3(BJ) structures, with a shared spin–orbit shift and, unless the value is vertical, zero-point energy. A member may never have been made. Each ion has the lowest form that any start reached. Other isomers weren't searched for, and may lie lower. Thresholds of attachment aren't checked against measurements."], "members": [{"member": "e⁻ + Al(OH)(Me-amd)2 → Al(OH)(Me-amd)⁻ + Me-amd", "ωB97M-V": 4.28, "PBE0-D3(BJ)": 4.15, "r²SCAN-D4": 4.08, "B2GP-PLYP-D3(BJ)": 4.45}, {"member": "e⁻ + Ga(OH)(Me-amd)2 → Ga(OH)(Me-amd)⁻ + Me-amd", "ωB97M-V": 2.36, "PBE0-D3(BJ)": 2.37, "r²SCAN-D4": 2.26, "B2GP-PLYP-D3(BJ)": 2.66}, {"member": "e⁻ + In(OH)(Me-amd)2 → In(OH)(Me-amd)⁻ + Me-amd", "ωB97M-V": 1.53, "PBE0-D3(BJ)": 1.46, "r²SCAN-D4": 1.32, "B2GP-PLYP-D3(BJ)": 1.67}], "agreement": {"margin": 0.05, "all methods": {"on_each_member's_sign": {"agree": 3, "disagree": 0}, "on_each_pair's_order": {"agree": 3, "disagree": 0}}, "PBE0-D3(BJ) against ωB97M-V": {"on_each_member's_sign": {"agree": 3, "disagree": 0}, "on_each_pair's_order": {"agree": 3, "disagree": 0}, "mean_difference": -0.0633, "mean_absolute_difference_as_percent_of_the_mean_size": 2.6, "mean_absolute_difference_in_changes_between_members_as_percent_of_their_mean_size": 5.1}, "r²SCAN-D4 against ωB97M-V": {"on_each_member's_sign": {"agree": 3, "disagree": 0}, "on_each_pair's_order": {"agree": 3, "disagree": 0}, "mean_difference": -0.17, "mean_absolute_difference_as_percent_of_the_mean_size": 6.2, "mean_absolute_difference_in_changes_between_members_as_percent_of_their_mean_size": 4.0}, "B2GP-PLYP-D3(BJ) against ωB97M-V": {"on_each_member's_sign": {"agree": 3, "disagree": 0}, "on_each_pair's_order": {"agree": 3, "disagree": 0}, "mean_difference": 0.203, "mean_absolute_difference_as_percent_of_the_mean_size": 7.5, "mean_absolute_difference_in_changes_between_members_as_percent_of_their_mean_size": 5.8}}}]}